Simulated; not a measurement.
{"formula": "RbLi6NpO6", "space_group": "R-3m", "property": "refractive index and optical absorption", "method": {"name": "r²SCAN by independent particles, moved to HSE06's gap, without excitons, local fields, phonons or spin–orbit coupling", "program": "dft", "known_error": "We have no test on magnets, and in our tests on 54 other crystals with direct gaps over 1.2 eV, it missed the refractive index measured below the gap by 3% on average."}, "notes": ["Spin–orbit coupling, which is left out, splits a partly filled f shell, and may change the gap and this spectrum markedly.", "The onsets share the error of HSE06's gap. We have no test on such magnets, and in our tests on four magnetic dioxides of actinides HSE06 missed the measured gap by 0.3 eV on average.", "The remaining notes are on the crystal's structure and ground state.", "A partly filled 5f shell has several states in r²SCAN, and a calculation can end in one that is up to 0.1 eV per atom above the lowest, with another gap and another ranking of the magnetic orders.", "The ground state's moments on neptunium are the spins alone, without the orbital moments that spin–orbit coupling brings. The real moments on neptunium, and their order, may be quite different, or they may vanish.", "r²SCAN puts the filled 5f levels of neptunium too high and the empty ones too low, so the real gap may be much wider than r²SCAN's, as it was by 1.5 to 2 eV in our tests of three dioxides.", "With spin–orbit coupling a gap in r²SCAN is usually too narrow, so it needn't be nearer the real one than the gap without.", "r²SCAN can choose the wrong magnetic order, or give one to a crystal that really has none."], "caution": "Some of these results are doubtful; see the notes after them.", "structure": {"cell": {"a": 8.512, "c": 7.394}, "sites": [["Rb", "3a", 0, 0, 0], ["Li", "18g", 0.3475, 0, 0.5], ["Np", "3b", 0, 0, 0.5], ["O", "18h", 0.1258, 0.8742, 0.6509]], "relaxed_in": "r²SCAN", "starting_structure": "a guess, made by putting other elements into another crystal's structure, and relaxing or resizing it with learned potentials"}, "values": {"refractive_index_at_long_wavelengths": 1.8, "electronic_permittivity": 3.23, "refractive_index_at_589_nm": 1.83, "refractive_index_at_589_nm_by_polarisation": {"across c": 1.85, "along c": 1.79}, "birefringence_at_long_wavelengths": 0.059, "birefringence_at_589_nm": 0.063, "abbe_number": 37, "onset_of_direct_absorption_at_1_per_μm_eV": 3.3, "onset_above_band_gap_eV": 0.13, "onset_of_direct_absorption_at_10_per_μm_eV": 5.69, "direct_absorption_at_589_nm_per_μm": 0, "efficiency_of_an_ideal_solar_cell_0.5_μm_thick_by_direct_absorption_percent": 1.5}, "ground_state": {"method": "r²SCAN", "program": "dft", "energy_above_hull_meV_per_atom": 0, "magnetic_order": "ferromagnetic", "kind_of_order_is_decided_in_this_method": false}, "notes_on_the_results": {"notes": ["Every transition is moved up by 2.00 eV, which makes the least direct gap 3.23 eV, as in HSE06. The band gap in HSE06 is 3.17 eV, and without phonons nothing is absorbed between the two.", "The transition across r²SCAN's least direct gap, at Γ, is forbidden or nearly so: its Kane energy 2|p|²/m is under 0.01 eV. No transition at that point up to 3.0 eV higher has a mean Kane energy of 1 eV.", "Some polarisation reaches 1 per μm at 3.29 eV, and at 3.85 eV all of them do, a spread of 0.56 eV. By axis, it is first reached at 3.30 eV across c and 3.29 eV along c. In between, the strongest absorption falls back to 0.25 per μm, at 3.39 eV.", "Up to 10 eV, the mean ε₂, smoothed by 0.1 eV, has peaks of 1.9 at 6.1 eV and 3.2 at 8.0 eV.", "Sunlight (AM1.5G) offers 1.2 mA/cm² above the band gap of 3.17 eV, of which a film 500 nm thick on a mirror, with no reflection at its front, absorbs 0.6 by direct transitions. With only the radiative loss of a perfect absorber with that gap, a film's efficiency would be 1.5%. That is as uncertain as the absorption near the edge.", "The shift exceeds the gap that it corrects, so the strength of the absorption near the edge is uncertain. Where that absorption is strong, the index is uncertain too, even at long wavelengths. In a magnet one shift for all transitions is crude, and those within an ion's own shell, which colour many such crystals, are missing. Its magnetic order, with its orbitals, has less symmetry than the given structure, and so adds to any difference between polarisations. Domains, or warmth, would average that part out. With Np, spin–orbit coupling could lower the edge by anything from almost nothing to about 1.2 eV, and no value from this spectrum is corrected for that. If p, d or f levels of Np form a band edge, spin–orbit coupling mixes them, which can brighten a weak or forbidden transition, though not one that parity forbids, and can shrink the spread between polarisations. r²SCAN misplaces the f levels of Np, so the transitions from or to them are unreliable.", "The order of its spins splits polarisations that the given structure makes alike, so the spread of the onsets is unsure, and the birefringence may owe something to that order.", "The remaining notes are on the crystal's structure and ground state.", "The magnetic order is undecided, since the lowest states are too close to rank with confidence.", "A distortion to a lower symmetry strains the crystal by up to 0.4% and shifts atoms by up to 0.01 Å, which is averaged out in the structure that is given."]}, "run_times": {"this_property": ["HSE06 single point with band energies, 2 runs (14 atoms, 45 k-points, bands at 5 k-points, spin-polarised): 2.0 to 4.1 min each on 16 vCPUs (Intel Xeon).", "PBEsol+U single point, 2 runs (14 atoms, 18 k-points, spin-polarised): 4 to 22 s each on 4 vCPUs (AMD EPYC).", "PBEsol+U search for the lowest filling of the orbitals (14 atoms, 18 k-points, spin-polarised, light settings): 40 s on 4 vCPUs (AMD EPYC).", "r²SCAN single point with independent-particle optics, 2 runs (14 atoms, 240 k-points, spin-polarised): 56 s (1 k-point for the optics, 30 empty bands) and 2.4 min (49 empty bands, k·p interpolation between the k-points) on 16 vCPUs (Intel Xeon).", "Together these used 2.6 vCPU-hours."]}}